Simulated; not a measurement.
{"formula": "Mg2Cu", "space_group": "Fddd", "property": "relaxed structure and ground state", "method": {"name": "optB86b-vdW", "program": "VASP 6.6.1", "in_general": "The crystal is relaxed with density functional theory in VASP, a plane-wave PAW code, using optB86b-vdW, a nonlocal van der Waals functional, with spin. DFT starts from a learned potential's guess (PET-MAD or PET-OMat) where that lies near the starting structure, and from the starting structure too where the guess goes far. A few collinear magnetic orders are tried wherever a moment survives, and the relaxation keeps the starting symmetry unless such an order lowers it. All this is at 0 K, for perfectly ordered crystals, without zero-point energy, spin–orbit coupling or a Hubbard U. VASP gives the energies, forces and stresses, and our own optimiser moves the atoms and the cell, with the stress corrected for the finite cutoff."}, "structure": {"origin_choice": 2, "cell": {"a": 5.245, "b": 8.985, "c": 18.231}, "sites": [["Mg", "16f", 0.125, 0.2912, 0.125], ["Mg", "16g", 0.125, 0.125, 0.5415], ["Cu", "16g", 0.125, 0.125, 0.2517]], "relaxed_in": "optB86b-vdW", "starting_structure": "a measured one from the Crystallography Open Database", "before_relaxation": {"space_group": "Fddd", "origin_choice": 2, "cell": {"a": 5.284, "b": 9.07, "c": 18.25}, "sites": [["Mg", "16f", 0.125, 0.286, 0.125], ["Mg", "16g", 0.125, 0.125, 0.536], ["Cu", "16g", 0.125, 0.125, 0.253]]}}, "values": {"volume_Å3_per_atom": 17.9, "density_g_per_cm3": 3.47, "formation_energy_eV_per_atom": -0.107, "band_gap_eV": 0.0, "magnetic_order": "none"}, "measured": ["Measured at an unlisted temperature: a = 5.284 Å, b = 9.070 Å and c = 18.250 Å (Zeitschrift für Metallkunde 42, 321, 1951; COD 1525235). The relaxed volume is 1.8% smaller. In the measured cell, the relaxed fractional coordinates put every atom within 0.10 Å of its measured place."], "notes_on_the_results": {"notes": ["Relaxed Mg₂Cu: space group Fddd, 12 atoms in the primitive cell, 17.90 Å³ per atom, 3.47 g/cm³", "Neighbours: Mg1 has 4 Cu (2 at 2.71 and 2 at 2.75 Å) and 11 Mg at 2.99 to 3.39 Å. Mg2 has 4 Cu (2 at 2.70 and 2 at 2.74 Å) and 11 Mg at 3.01 to 3.39 Å. Cu has 2 Cu at 2.60 Å and 8 Mg at 2.70 to 2.75 Å.", "Formation energy: −0.107 eV per atom, from hcp Mg (space group P6_3/mmc) and fcc Cu (space group Fm-3m).", "Magnetism: no moments. No lower state came from starting with parallel spins.", "Band gap (optB86b-vdW): none, so it is a metal. Its electrons could fill whole bands, but these overlap the next by at least 1.42 eV. The density of states at the Fermi level, averaged over about 0.1 eV, is 0.30 per eV per atom."]}, "run_times": {"this_calculation": ["VASP, optB86b-vdW single point, 4 runs (12 atoms): from 76 s (20 k-points, spin-polarised, light settings) to 2.4 min (256 k-points) on 16 vCPUs, summing to 7.2 min.", "The learned potential PET-OMat, finite-difference Hessian to precondition DFT's relaxation, 2 runs (12 atoms): 9 to 10 s each on 4 vCPUs (AMD EPYC).", "VASP, optB86b-vdW relaxation, 2 runs (12 atoms): 5.0 min (96 k-points, 4 steps) and 9.1 min (256 k-points, 5 steps) on 16 vCPUs (AMD EPYC).", "VASP, optB86b-vdW single point with band energies (12 atoms, 256 k-points, bands at 97 k-points): 5.1 min on 16 vCPUs (Intel Xeon).", "Together these used 7.1 vCPU-hours."]}}